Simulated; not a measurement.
{"material": "amorphous Si₈₃Zr₁₇ oxynitride with 16% N", "nominal_atomic_percent": {"N": 10.39, "O": 54.55, "Si": 29.1, "Zr": 5.96}, "how_its_cells_were_made": "The learned potential PET-MAD-S 1.6 cooled 6 melts of about 98 atoms (starting temperature 4000 to 4500 K) at 88 to 99 K/ps, with its pressure corrected to DFT's, to 45% of their starting temperature, and then to 300 K in a few ps. VASP, in r²SCAN+rVV10 without spin, then relaxed each glass's atoms and volume at 0 K. Springs kept the hot anions from pairing. So fast a quench leaves more disorder than a real glass has, and the composition may really crystallise or unmix.", "cell": "Number 4 of 6. One cell's values scatter about the glass's.", "atoms_in_the_cell": {"N": 10, "O": 53, "Si": 29, "Zr": 5}, "structure": {"method": "A learned potential's quench, last relaxed in r²SCAN+rVV10 by our DFT code.", "cubic_cell_side_angstrom": 11.002, "positions_angstrom": {"N": [[9.51, 4.46, 7.94], [1.05, 4.16, 6.41], [2.76, 10.93, 1.71], [10.24, 10.86, 5.05], [1.45, 1.52, 10.74], [8.51, 5.81, 10.3], [9.3, 1.54, 7.1], [0.98, 1.4, 5.86], [9.89, 7.08, 8.18], [3.54, 2.54, 5.88]], "O": [[0.77, 3.81, 1.2], [9.07, 8.24, 5.25], [8.49, 6.58, 3.25], [1.24, 9.69, 6.61], [7.71, 10.62, 4.63], [3.97, 1.58, 10.08], [3.07, 8.58, 8.18], [5.17, 4.77, 6.31], [7.17, 7.46, 1.12], [9.18, 9.27, 2.91], [6.13, 7.65, 3.58], [9.01, 0.31, 9.45], [9.98, 3.04, 5.01], [7.41, 2.57, 2.7], [0.24, 9.1, 9.77], [0.39, 4.88, 3.74], [5.62, 3.04, 1.26], [3.23, 4.88, 4.72], [2.85, 8.95, 10.83], [1.79, 6.62, 9.8], [4.17, 6.78, 9.8], [9.88, 2.36, 10.97], [2.21, 10.9, 8.91], [3.85, 0.56, 4.11], [3.97, 9.03, 3.5], [0.67, 3.88, 9.69], [9.75, 9.62, 7.73], [7.15, 5.85, 7.94], [7.37, 5.93, 5.42], [1.71, 10.15, 4.1], [7.92, 2.6, 9.12], [0.2, 7.52, 3.01], [5.76, 0.98, 5.86], [5.39, 3.43, 4.02], [3.07, 4.59, 0.03], [6.42, 5.27, 2.45], [1.31, 6.85, 7.28], [3.49, 10.88, 6.64], [7.43, 10.57, 7.28], [2.18, 5.84, 2.25], [0.19, 9.73, 1.51], [5.72, 9.37, 5.56], [2.95, 5.01, 8.22], [8.51, 8.56, 9.99], [10.0, 5.9, 5.51], [7.39, 3.51, 6.67], [2.18, 2.34, 8.11], [5.49, 0.62, 1.81], [3.07, 3.19, 2.18], [9.76, 7.53, 0.93], [4.28, 7.37, 5.57], [1.59, 6.91, 4.89], [7.59, 1.22, 0.37]], "Si": [[9.88, 8.61, 9.13], [8.87, 0.03, 7.86], [6.76, 5.01, 6.63], [9.05, 9.79, 4.4], [5.01, 8.34, 4.52], [10.88, 4.41, 5.19], [4.16, 0.98, 5.62], [8.63, 1.68, 10.25], [10.25, 1.56, 5.69], [1.95, 2.68, 6.55], [2.57, 10.0, 7.62], [7.0, 6.77, 2.55], [0.42, 2.87, 10.92], [2.51, 1.48, 9.41], [6.21, 3.71, 2.66], [4.36, 3.85, 5.16], [8.42, 7.25, 0.05], [6.64, 1.68, 1.54], [2.94, 7.88, 9.69], [3.1, 5.53, 9.74], [10.34, 8.49, 2.04], [6.65, 10.64, 5.86], [8.59, 3.06, 7.7], [8.68, 6.63, 4.83], [2.27, 4.38, 1.48], [8.64, 5.79, 8.68], [3.1, 10.38, 3.24], [0.94, 10.78, 5.32], [1.16, 6.3, 3.44]], "Zr": [[1.43, 10.32, 0.15], [3.77, 1.6, 1.12], [2.98, 6.1, 6.26], [10.91, 7.88, 6.52], [0.45, 5.21, 8.32]]}}, "density": {"method": "The volume that VASP's r²SCAN+rVV10 gave after the learned potential's quench.", "known_error": "It was 4% from the measured density (root mean square) in 45 oxide glasses and dense films.", "g_per_cm3": 2.82}, "thermal_conductivity": {"method": "Calculated by the harmonic theory of Allen and Feldman, in r²SCAN+rVV10 without spin, by our plane-wave PAW DFT code. That relaxed the cell's atoms again at its volume, to 0.003 eV/Å, and found its force constants by perturbation theory, at 500 eV and Γ. They were interpolated to 4×4×4 wavevectors, with the long-ranged forces of the Born charges. A mode's diffusivity sums its couplings to the others by the heat flux, and we gave that sum's delta function a Gaussian's standard deviation of 1.6 meV, which is four spacings of the lower half of the modes. The modes have Bose–Einstein statistics, and the structure is frozen at every temperature. Anharmonicity, the long free paths of sound waves, any electrons' heat and a film's interfaces are left out.", "known_error": "It usually reads low, and it failed its check on films. For about 55 bulk oxide glasses at room temperature, it gave a median 0.8 of the measured value, and 0.65 to 1.1 for eight in ten. About a quarter of those were measured as diffusivities, which we multiplied by our own heat capacities. For 19 oxide and nitride films the median was 0.8 too, but that range was 0.5 to 1.6, and it predicted the changes between one laboratory's films no better than assuming none. In–Zn and In–Ga–Zn oxides read 0.45 to 0.75, and no oxide of Hf or Zr could be checked. Other temperatures are nearly unchecked, and the cold values can be much lower still, as Si₃N₄'s was at 100 K.", "at_300_k_w_per_m_k": 0.816, "along_x_y_and_z_at_300_k_w_per_m_k": [0.754, 0.862, 0.831], "by_temperature_w_per_m_k": {"100 K": 0.386, "150 K": 0.551, "200 K": 0.667, "250 K": 0.752, "300 K": 0.816, "400 K": 0.904, "500 K": 0.96, "600 K": 0.996}}, "dielectric_response": {"method": "Perturbation theory in r²SCAN+rVV10 by our DFT code, on a shifted 2×2×2 mesh, with the ions' part from the harmonic modes at Γ. One soft mode can dominate that part in a cell.", "known_error": "These weren't themselves checked against measurements. In 356 oxide cells both constants were a median 2% above those of a method in VASP, whose static constant erred by about 25% against measured oxides. That one was 1.6 to 1.8 times too high for five of nine films with much La or Zr, and only 0.4 to 0.6 of the four highest measured constants, those of Nb₂O₅, SrTa₂O₆, LaLuO₃ and a bismuth borate.", "electronic_dielectric_constant": 2.75, "static_dielectric_constant": 6.13, "mean_born_charges_e": {"N": -2.14, "O": -1.78, "Si": 3.26, "Zr": 4.23}}, "run_times": ["r²SCAN+rVV10 relaxation, perturbation theory with a field and Allen–Feldman sums in our DFT code (97 atoms): 502 s on 16 vCPUs (AMD EPYC)."]}